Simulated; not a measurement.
{"material": "SnNbS2", "space_group": "P6_3/mmc (194)", "method": "Plane-wave PAW DFT in our DFT code, on a perfect, fully ordered crystal, which may really be disordered, or stable only at another pressure or temperature. The main method, r²SCAN, relaxed it at 0 K within its space group, and searched its primitive cell for a lower electronic or magnetic state. Its Fermi surface is in r²SCAN, PBEsol, LAK (the meta-GGA of Lebeda, Aschebrock and Kümmel), HSE06 and r²SCAN with spin–orbit coupling, all from that structure and any moments, with no further search. Spin–orbit coupling is left out unless it's named. The interpolated bands were cut into sheets at a row of energies, for a thermal mean at 295 K, and Chambers's formula was summed over the electrons' semiclassical orbits on them, without magnetic breakdown. Except in any section on phonons, the scattering isn't calculated. Every state is assumed to have either the same mean free path λ or the same relaxation time, whose size then cancels from the weak-field Hall coefficient. In r²SCAN with spin–orbit coupling the sheets are the program's coarser ones, since the run with the usual ones failed.", "definitions": "The Hall tensor R is that of E = (R B) × J, and is negative for electrons. Its mean is a third of its trace. The Hall density is 1/|eR|, from that mean, and counts the carriers only for a single round pocket. ρλ is the resistivity times an equal path, and its mean is that of the mean conductivity. The Hall mobility is the size of the mean R over the mean resistivity, so in an anisotropic metal it mixes directions. It's left out where the anisotropy is extreme, or puts it above the mobility for every choice of axes. The ballistic conductance is per area of the named plane. x lies along a, y in the plane of a and b, and z at right angles to both.", "tests": "Our tests, as shares of a Hall tensor's largest component (or of 0.5e-10 m³/C, if that is more), for assumed scattering: in the main method, finer meshes and sheets moved about 4,000 metals' tensors at 0 K by a median 0.3%, about one in 100 by over 10%, and the worst by 56%. Our own sum over the triangles stands in for the orbits where the usual sheets failed, where ρλ differs over tenfold between directions, or where the tensors at 0 and 295 K lie very far apart. In PBEsol, VASP with BoltzTraP2 repeated 131 cells of up to 8 atoms within a median 2.5% for equal paths and 5% for equal times, though a tenth were over about 20% off, and the worst 73%. The finer settings moved the mean transverse magnetoresistance at 100 T nm by a median 0.3% of itself and up to 20%, where it's over 0.001%. HSE06's k-mesh is twice as coarse as the others', and neither it nor the phonons' meshes were tested.", "lab_check": "Our Hall coefficients missed their lab check, which was fixed beforehand for equal paths. In 15 nonmagnetic compounds at room temperature, two of them silicides and none an aluminide, the main method's differed from the measured ones by a median 59%, with one sign wrong, and 5 of 14 elements' signs were wrong too. For equal times the compounds' differed by 57%, with no sign wrong. With the phonons' own scattering they differed by 39%, with no sign wrong, in the 14 that gave a value. Most of the measurements are of films or were read off figures, and three doubtful ones were left out. Other studies of three of our worst misses, which we looked for only afterwards, differ from those used by up to tenfold and lie nearer to ours, so these figures may overstate our errors up to twofold.", "doubts": ["Some of these results are doubtful; see the notes after them."], "with_the_phonons'_scattering": "Its phonons weren't calculated, so its stability is unchecked too.", "Hall_coefficient_at_295_K_for_assumed_scattering_1e-10_m3_C": {"r²SCAN": {"equal_mean_free_paths": {"field along a": 0.498, "field along c": -1.94, "mean": -0.316}, "equal_relaxation_times": {"field along a": 1.56, "field along c": -0.203, "mean": 0.97}}, "PBEsol": {"equal_mean_free_paths": {"field along a": 0.927, "field along c": 0.824, "mean": 0.892}, "equal_relaxation_times": {"field along a": 1.82, "field along c": 0.47, "mean": 1.37}}, "LAK": {"equal_mean_free_paths": {"field along a": 1.57, "field along c": -2.36, "mean": 0.261}, "equal_relaxation_times": {"field along a": 1.58, "field along c": -0.678, "mean": 0.83}}, "HSE06": {"equal_mean_free_paths": {"field along a": -0.749, "field along c": -1.33, "mean": -0.942}, "equal_relaxation_times": {"field along a": 1.54, "field along c": 0.255, "mean": 1.11}}, "r²SCAN with spin–orbit coupling": {"equal_mean_free_paths": {"field along c": 0.677, "mean": 4.3}, "equal_relaxation_times": {"field along a": 2.6, "field along c": -0.322, "mean": 1.62}}}, "its_mean_for_equal_paths": {"sign": "The methods disagree on its sign.", "range_across_methods_1e-10_m3_C": 5.24, "as_percent_of_their_mean_size": 390.0, "equal_times_give_the_opposite_sign_in": ["r²SCAN", "HSE06"]}, "from_that_mean": {"PBEsol": {"sign": "as of holes", "Hall_density_1e22_per_cm3": 6.99, "Hall_density_per_atom": 1.48, "Hall_mobility_for_each_nm_of_path_cm2_V_s": 0.351}, "LAK": {"sign": "as of holes", "Hall_density_1e22_per_cm3": 23.9, "Hall_density_per_atom": 5.06, "Hall_mobility_for_each_nm_of_path_cm2_V_s": 0.118}, "r²SCAN with spin–orbit coupling": {"sign": "as of holes", "Hall_density_1e22_per_cm3": 1.45, "Hall_density_per_atom": 0.307, "Hall_mobility_for_each_nm_of_path_cm2_V_s": 1.82}}, "by_band_in_r²SCAN_for_equal_paths": {"about": "The bands near the Fermi level, upwards in energy, but for those with next to no part. Two that a screw axis sticks together on a face of the zone count as one.", "bands": [{"percent_of_the_conductivity": 18.9, "part_of_the_mean_Hall_coefficient_1e-10_m3_C": 4.34}, {"percent_of_the_conductivity": 59.5, "part_of_the_mean_Hall_coefficient_1e-10_m3_C": 1.96}, {"percent_of_the_conductivity": 21.5, "part_of_the_mean_Hall_coefficient_1e-10_m3_C": -6.61}]}, "magnetoresistance": {"about": "The rise of the resistivity in a field, in % and to no finer than 0.001, for equal paths. It depends only on the field times the path. A mean is over fields and currents along x, y and z. These values have no lab check.", "transverse_mean": {"r²SCAN": {"100 T nm": 1.5, "1000 T nm": 24.0}, "PBEsol": {"100 T nm": 1.5, "1000 T nm": 23.0}, "LAK": {"100 T nm": 1.4, "1000 T nm": 25.0}, "HSE06": {"100 T nm": 1.5, "1000 T nm": 25.0}, "r²SCAN with spin–orbit coupling": {"100 T nm": 1.5, "1000 T nm": 27.0}}, "longitudinal_mean": {"r²SCAN": {"100 T nm": 0.53, "1000 T nm": 4.1}, "PBEsol": {"100 T nm": 0.64, "1000 T nm": 4.5}, "LAK": {"100 T nm": 0.42, "1000 T nm": 3.5}, "HSE06": {"100 T nm": 0.6, "1000 T nm": 4.3}, "r²SCAN with spin–orbit coupling": {"100 T nm": 0.17, "1000 T nm": 1.4}}, "in_r²SCAN_at_100_T_nm": {"field along x": {"current along x": 0.54, "current along y": 1.2, "current along z": 0.87}, "field along y": {"current along x": 1.2, "current along y": 0.58, "current along z": 0.88}, "field along z": {"current along x": 2.4, "current along y": 2.4, "current along z": 0.46}}}, "Fermi_surface": {"r²SCAN": {"rho_lambda_1e-16_ohm_m2": {"along a": 17.5, "along c": 71.8, "mean": 23.4}, "mean_speed_1e5_m_s": 9.0, "ballistic_conductance_1e15_S_m2": {"(0001)": 0.101, "(10-10)": 0.382, "(11-20)": 0.364, "(10-11)": 0.381}}, "PBEsol": {"rho_lambda_1e-16_ohm_m2": {"along a": 19.2, "along c": 70.4, "mean": 25.4}, "mean_speed_1e5_m_s": 8.71, "ballistic_conductance_1e15_S_m2": {"(0001)": 0.101, "(10-10)": 0.349, "(11-20)": 0.33, "(10-11)": 0.349}}, "LAK": {"rho_lambda_1e-16_ohm_m2": {"along a": 16.3, "along c": 74.6, "mean": 22.0}, "mean_speed_1e5_m_s": 9.12, "ballistic_conductance_1e15_S_m2": {"(0001)": 0.0974, "(10-10)": 0.409, "(11-20)": 0.391, "(10-11)": 0.407}}, "HSE06": {"rho_lambda_1e-16_ohm_m2": {"along a": 18.9, "along c": 80.8, "mean": 25.4}, "mean_speed_1e5_m_s": 10.3, "ballistic_conductance_1e15_S_m2": {"(0001)": 0.0895, "(10-10)": 0.354, "(11-20)": 0.335, "(10-11)": 0.353}}, "r²SCAN with spin–orbit coupling": {"rho_lambda_1e-16_ohm_m2": {"along a": 17.7, "along c": 73.3, "mean": 23.7}, "mean_speed_1e5_m_s": 9.01, "ballistic_conductance_1e15_S_m2": {"(0001)": 0.0947, "(10-10)": 0.377, "(11-20)": 0.359, "(10-11)": 0.376}}}, "at_0_K": {"Hall_coefficient_1e-10_m3_C": {"r²SCAN": {"equal_mean_free_paths": {"field along a": -2.37, "field along c": -6.41, "mean": -3.72}, "equal_relaxation_times": {"field along a": 1.02, "field along c": -0.212, "mean": 0.61}}}, "largest_change_of_a_component_with_finer_meshes_and_sheets_in_r²SCAN": {"equal_mean_free_paths": {"1e-10_m3_C": 0.17, "percent_of_the_largest_component": 2.7}, "equal_relaxation_times": {"1e-10_m3_C": 0.025, "percent_of_the_largest_component": 2.5}}}, "copper_calculated_likewise": {"Hall_coefficient_at_295_K_1e-10_m3_C": {"with_the_phonons'_scattering": {"r²SCAN": -0.399, "PBEsol": -0.389, "RPBE": -0.477}, "equal_mean_free_paths": {"r²SCAN": -0.357, "PBEsol": -0.358, "LAK": -0.35, "HSE06": -0.375}, "equal_relaxation_times": {"r²SCAN": -0.452, "PBEsol": -0.453, "LAK": -0.444, "HSE06": -0.472}}, "transverse_magnetoresistance_at_100_T_nm_percent": {"r²SCAN": 0.027, "PBEsol": 0.027, "LAK": 0.027, "HSE06": 0.028}}, "structure_in_r²SCAN": {"conventional_cell": {"lengths_A": [3.3456, 3.3456, 17.4308], "angles_deg": [90.0, 90.0, 120.0]}, "primitive_vectors_A": [[3.3456, 0.0, 0.0], [-1.6728, 2.8974, 0.0], [0.0, 0.0, 17.4308]], "fractional_sites": [["Sn", 0.0, 0.0, 0.0], ["Sn", 0.0, 0.0, 0.5], ["Nb", 0.3333, 0.6667, 0.25], ["Nb", 0.6667, 0.3333, 0.75], ["S", 0.0, 0.0, 0.1611], ["S", 0.0, 0.0, 0.6611], ["S", 0.0, 0.0, 0.8389], ["S", 0.0, 0.0, 0.3389]]}, "notes_on_the_results": {"doubts": ["In HSE06 the program warned of a possible lower state, with a gap or unpaired spins, though true metals can get that warning too. None was searched for.", "The mean Hall coefficient's sign depends on the scattering: r²SCAN's for equal paths is the opposite of that for equal times, and so may be wrong.", "In r²SCAN its bands' parts of the mean Hall coefficient for equal paths nearly cancel, so unequal scattering could change even its sign.", "In r²SCAN its ρλ differs 4.1-fold between directions, so a polycrystal's Hall coefficient can lie far from this mean.", "In r²SCAN with spin–orbit coupling the run for a better Hall tensor at 295 K gave no value, so it's that of the program's orbits, and may be 10% off or much more."]}, "run_times": ["r²SCAN relaxation of the crystal, with a search for lower electronic states, in our DFT code (8 atoms): 117 s on 32 vCPUs (Intel Xeon).", "r²SCAN Fermi sheets at 295 K, with their orbits in a magnetic field, in our DFT code (8 atoms): 188 s on 16 vCPUs (AMD EPYC).", "r²SCAN Fermi sheets at 0 K, with their orbits in a magnetic field, in our DFT code, 2 runs (8 atoms): 34 to 54 s each on 16 vCPUs (Intel Xeon).", "PBEsol Fermi sheets at 295 K, with their orbits in a magnetic field, in our DFT code (8 atoms): 142 s on 16 vCPUs (Intel Xeon).", "LAK Fermi sheets at 295 K, with their orbits in a magnetic field, in our DFT code (8 atoms): 264 s on 16 vCPUs (Intel Xeon).", "HSE06 Fermi sheets at 295 K, with their orbits in a magnetic field, in our DFT code (8 atoms): 209 s on 16 vCPUs (AMD EPYC).", "r²SCAN with spin–orbit coupling Fermi sheets at 295 K, with their orbits in a magnetic field, in our DFT code, in which at least one calculation stopped for want of memory: 92 s on 16 vCPUs (Intel Xeon).", "r²SCAN with spin–orbit coupling Fermi sheets at 295 K, with their orbits in a magnetic field, in our DFT code (8 atoms): 139 s on 16 vCPUs (Intel Xeon).", "r²SCAN with spin–orbit coupling Fermi sheets at 295 K, for the sum over their triangles, in our DFT code, in which at least one calculation stopped for want of memory: 145 s on 16 vCPUs (Intel Xeon).", "r²SCAN with spin–orbit coupling Fermi sheets at 295 K, for the sum over their triangles, in our DFT code, in which at least one calculation stopped for want of memory, 2 runs: 217 to 239 s each on 32 vCPUs (AMD EPYC)."]}